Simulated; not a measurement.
{"subject": "SnO₂ with F on 1.04% of the O sites (5.7×10²⁰ cm⁻³)", "series": ["Dopants on 1.04% of the O sites of SnO₂ (5.7×10²⁰ cm⁻³)", "F on O in SnO₂"], "host": {"name": "SnO₂", "space_group": "P4_2/mnm", "conventional_vectors_ang": {"a": [4.759, 0.0, 0.0], "b": [0.0, 4.759, 0.0], "c": [0.0, 0.0, 3.201]}, "about": "Its lattice was relaxed beforehand in our DFT code, with r²SCAN.", "conduction_edge_at": "Γ", "valence_edge_at": "Γ"}, "cell": {"about": "One neutral dopant in a periodic cell with the undoped lattice, so the dopants form an ordered array, all of them substitutional, with no pairs, clusters or compensating defects. It doesn't show whether so much can be dissolved, or how much of it would be active in a real sample. In particular, one neutral dopant can't form a negative DX centre by taking another's electron.", "formula": "Sn48O95F", "nearest_dopants_apart_ang": 13.5, "vectors_ang": [[-9.519, 9.519, 0.0], [-9.519, -9.519, 0.0], [9.519, 0.0, 9.603]]}, "structure": {"method": "r²SCAN in VASP 6.6.1 (our patched build), on a k-mesh of 3×3×3, through Γ, with our own optimiser. PBEsol first relaxed 6 starts with no symmetry in a cell of 72 atoms: the dopant on its site, with its neighbours moved out or in, with a bond broken in either of two ways, and shaken. r²SCAN then relaxed the lowest few there, each with the symmetry that it nearly had, and the best once more with no symmetry and a bond stretched. The lowest, and up to three others that might be lower at this concentration, were then relaxed in this cell. A form with less symmetry is taken only if it's lower by about 0.03 eV. In r²SCAN, a dopant whose valence differs from the replaced atom's began with a moment, and unless one is given lost it, or was lower without it. A hybrid's own relaxation, which wasn't run, might trap a carrier that this leaves free.", "site": "O site, beside 3 Sn", "point_group": "mm2", "keeps_the_site's_symmetry": true, "dopant's_move_ang": 0.02, "bonds_ang": ["Sn 2.178", "Sn 2.212", "Sn 2.212"], "the_replaced_atom's_bonds_ang": ["Sn 2.058", "Sn 2.067", "Sn 2.067"], "atoms_near_the_dopant_ang": ["F 0.000 0.000 0.000", "Sn -1.540 -1.540 0.000", "Sn 1.013 1.013 1.685", "Sn 1.013 1.013 -1.685", "O 1.832 1.832 0.000", "O -2.334 -0.501 -1.574", "O -2.334 -0.501 1.574", "O -0.501 -2.334 -1.574", "O -0.501 -2.334 1.574", "O -0.510 2.360 1.590", "O 2.360 -0.510 1.590", "O -0.510 2.360 -1.590", "O 2.360 -0.510 -1.590", "O 0.030 0.030 3.198", "O 0.029 0.030 -3.198", "O -2.887 1.865 0.000", "O 1.865 -2.887 0.000", "Sn -1.442 3.324 0.000", "Sn 3.324 -1.442 0.000", "Sn -1.432 -1.432 3.198", "Sn -1.432 -1.432 -3.198", "O -2.946 -2.946 0.000"]}, "lattice_strain": {"method": "r²SCAN in VASP 6.6.1 (our patched build): the doped cell's stress, less the undoped cell's and corrected for the plane waves' cutoff and the forces left on its atoms, over the host's stiffness. This is the strain that would free the cell, to first order, averaged over the dopant's orientations. It includes the free carriers' own effect. The bands below are at the undoped lattice, and the gap's further change is the undoped host's under this strain, in r²SCAN.", "known_error": "Against measured lattices, for 17 dopants in Si, Ge, diamond, GaAs, GaSb and two oxides, the median error in the strain over the dopants' density was 0.25 Å³, or 9%, with every sign right, which passed our check. In those oxides, Nb's in SrTiO₃ was 1% too large, and Sn's in In₂O₃ 37% too small. It has no layered host.", "mean_linear_strain_percent": 0.166, "by_axis_percent": {"across c": 0.14, "along c": 0.218}, "linear_strain_over_the_dopants'_density_ang3": 2.88, "gap's_further_change_eV": -0.06}, "bands": {"method": "Each method is a self-consistent run in VASP 6.6.1 (our patched build) on the structure above, with a Gaussian smearing of 0.08 eV and no spin–orbit coupling. Our own script unfolds its orbitals by projecting them on the host's Bloch states. A doped cell's band edge is where most of the weight of the host's edge state has gone, so the dopant's own states may lie in the gap beyond it. Where the dopant splits degenerate states, an edge or valley is the mean of those that fold onto one k-point of the cell. Changes are from the same cell with no dopant, and an edge's own shift is against the mean potential at the cores of the host's atoms beyond the dopant's neighbours. A share on an atom is that of the weight within all the atoms' spheres. Carriers count as free where over half of their orbital (or 35%, if that gives a whole number of them) lies on the host's few states nearest the edge, or nearly all on its nearest dozen, and the edge itself holds some. Two filled orbitals that share one such state evenly count as one. The plane waves reach 430 eV, with the PAW files F, O_GW and Sn_d. The undoped host's Fermi surface for that many carriers comes from fine k-meshes of its primitive cell, in the same method, at 0 K, and gives the rigid bands' values. The unfolded band's shift and slope at one pair of k-points then give the values with the dopant, and those with the same carriers in a uniform background in its place. Those points lie away from the array's Bragg planes, on HSE06's surface for the nearest of 0.5, 1, 2 or 3 carriers in the cell. An ordered array also slows an orbital just by mixing in the host's states that it folds nearby, as a random alloy wouldn't. So the slope is divided by that which the same mixture of up to 14 of the nearest would have in the rigid bands. The Fermi level and the edges keep the array's repulsion between those states, except among nearly level ones, whose mean is taken. The optical mass is ne²/ε₀ωp², with ωp unscreened, so a measured plasma edge lies lower by about √ε∞. It has no enhancement by phonons. None of these functionals has the carriers' dynamical screening, which narrows a real doped crystal's gap, and only the hybrid has part of their exchange. The absorption edge is the lowest vertical transition that the carriers don't block, whether or not it's allowed, with no excitons or band tails. The band that holds no carriers is taken to shift as its edge does. The array folds host states near the conduction edge onto each other, and the dopant's self-consistent potential mixes them. The scattering potential is the root-mean-square matrix element between those that first become nearly level, about 1.07 eV from the edge and 0.57 Å⁻¹ apart, times the cell's volume. Where a second band is nearly level at the same wavevector, the mean includes the element with it too, which may be zero by symmetry. In the Born approximation the rate of scattering between them goes as its square. It isn't a mobility, and says nothing of scattering between other states. It's left out where the dopant mixes them strongly with further levels.", "known_error": "The masses missed our check against measured plasma energies: for 10 pairs of host and dopant, HSE06's median error was 32%, and the meta-GGAs' 19 to 34%. In HSE06, Mo in In₂O₃ got no mass, and counts as a miss. P in Ge was within 1%, Sn in In₂O₃ about 10% too light, C in GaAs 45% too heavy, and Nb in SrTiO₃ 65% too light. Two labs' masses for Al in ZnO themselves differ by a factor of 1.8. The rise of the absorption edge, or of the Fermi level over the valence edge, missed our check: for 10 donors in oxides and GaN, HSE06's was always above the measured one, by a median of 0.24 eV, or 82%, and the meta-GGAs' by 0.23 to 0.29 eV. It had the right order in 39 of the 41 pairs of one lab's samples that differ by over 0.05 eV. The gap's narrowing by carriers missed our check: for Si in β-Ga₂O₃ and Zn in GaAs, HSE06 gave only about 12% of that inferred from measurements, and the meta-GGAs about 5%. In our tests on F in ZnO and Al in Si, a cutoff of 620 eV with finer grids moved the meta-GGAs' change of gap, Fermi level and mass by at most 1%. For Al in 54 atoms of Si, a finer k-mesh moved HSE06's by 3%, 1% and under 1%. The array's shape matters. For 147 dopants in two shapes of cell, scaled to one concentration, r²SCAN's change of gap differed by a median of 0.012 eV (28% of it), and for one in ten by over 0.04 eV, or more than its own size. Between two shapes of cell, for 120 donors and acceptors in r²SCAN, the dopant's effect on the Fermi level differed by a median of 0.006 eV (2% of its depth), and for one in ten by over 0.04 eV (9%). Its effect on the mass differed by under 4% of the mass for nine in ten.", "r²SCAN, a meta-GGA": {"k_mesh": "3×3×3, through Γ", "spin": "It was run without spin.", "outcome": "Each dopant gives 1 free electron to the host's conduction band, or 5.7×10²⁰ cm⁻³.", "undoped_gap_eV": 1.787, "gap_change_eV": -0.038, "conduction_edge": {"shift_eV": -0.057, "weight_kept_percent": 99, "on_the_dopant_percent": 0.2}, "valence_edge": {"shift_eV": -0.019, "weight_kept_percent": 97, "on_the_dopant_percent": 0.0}, "free_electrons": {"with_the_dopant": {"fermi_level_above_the_conduction_edge_eV": 0.892, "fermi_level_above_the_valence_edge_eV": 2.641, "absorption_edge's_rise_eV": 0.981, "optical_mass_in_electron_masses": 0.345, "unscreened_plasma_energy_eV": 1.52}, "undoped_in_a_uniform_background": {"gap_change_eV": -0.003, "fermi_level_above_the_conduction_edge_eV": 0.9, "absorption_edge's_rise_eV": 1.024, "optical_mass_in_electron_masses": 0.343, "unscreened_plasma_energy_eV": 1.52}, "undoped_with_rigid_bands": {"fermi_level_above_the_conduction_edge_eV": 0.899, "absorption_edge's_rise_eV": 1.025, "optical_mass_in_electron_masses": 0.344, "optical_mass_by_axis": {"across c": 0.369, "along c": 0.303}, "unscreened_plasma_energy_eV": 1.52, "states_at_the_fermi_level_per_eV_cm3": 1.2e+21}, "rigid_bands'_change_with_spin_orbit_coupling": {"fermi_level's_depth_eV": -0.001, "optical_mass_percent": 0}}, "band_at_the_fermi_surface": {"slope_over_the_undoped_band's": 1.0, "with_only_the_seven_nearest_put_down_to_the_array": 1.0, "with_the_array's_own_slowing": 0.99, "weight_kept_percent": 99, "on_the_dopant_percent": 0.4, "on_the_replaced_atom_when_undoped_percent": 0.5}, "scattering_potential_for_electrons_eV_ang3": 71.0}, "TASK, a meta-GGA made for band gaps": {"k_mesh": "3×3×3, through Γ", "spin": "It was run without spin.", "outcome": "Each dopant gives 1 free electron to the host's conduction band, or 5.7×10²⁰ cm⁻³.", "undoped_gap_eV": 2.654, "gap_change_eV": -0.044, "conduction_edge": {"shift_eV": -0.064, "weight_kept_percent": 99, "on_the_dopant_percent": 0.2}, "valence_edge": {"shift_eV": -0.02, "weight_kept_percent": 97, "on_the_dopant_percent": 0.0}, "free_electrons": {"with_the_dopant": {"fermi_level_above_the_conduction_edge_eV": 0.821, "fermi_level_above_the_valence_edge_eV": 3.43, "absorption_edge's_rise_eV": 0.904, "optical_mass_in_electron_masses": 0.359, "unscreened_plasma_energy_eV": 1.49}, "undoped_in_a_uniform_background": {"gap_change_eV": -0.01, "fermi_level_above_the_conduction_edge_eV": 0.829, "absorption_edge's_rise_eV": 0.948, "optical_mass_in_electron_masses": 0.357, "unscreened_plasma_energy_eV": 1.49}, "undoped_with_rigid_bands": {"fermi_level_above_the_conduction_edge_eV": 0.827, "absorption_edge's_rise_eV": 0.955, "optical_mass_in_electron_masses": 0.358, "optical_mass_by_axis": {"across c": 0.383, "along c": 0.316}, "unscreened_plasma_energy_eV": 1.49, "states_at_the_fermi_level_per_eV_cm3": 1.2e+21}}, "band_at_the_fermi_surface": {"slope_over_the_undoped_band's": 1.0, "with_only_the_seven_nearest_put_down_to_the_array": 1.0, "with_the_array's_own_slowing": 0.99, "weight_kept_percent": 98, "on_the_dopant_percent": 0.4, "on_the_replaced_atom_when_undoped_percent": 0.5}, "scattering_potential_for_electrons_eV_ang3": 75.0}, "LAK, a meta-GGA made for gaps and bonding": {"k_mesh": "3×3×3, through Γ", "spin": "It was run without spin.", "outcome": "Each dopant gives 1 free electron to the host's conduction band, or 5.7×10²⁰ cm⁻³.", "undoped_gap_eV": 2.185, "gap_change_eV": -0.041, "conduction_edge": {"shift_eV": -0.06, "weight_kept_percent": 99, "on_the_dopant_percent": 0.2}, "valence_edge": {"shift_eV": -0.018, "weight_kept_percent": 97, "on_the_dopant_percent": 0.0}, "free_electrons": {"with_the_dopant": {"fermi_level_above_the_conduction_edge_eV": 0.853, "fermi_level_above_the_valence_edge_eV": 2.997, "absorption_edge's_rise_eV": 0.939, "optical_mass_in_electron_masses": 0.352, "unscreened_plasma_energy_eV": 1.5}, "undoped_in_a_uniform_background": {"gap_change_eV": -0.001, "fermi_level_above_the_conduction_edge_eV": 0.862, "absorption_edge's_rise_eV": 0.989, "optical_mass_in_electron_masses": 0.35, "unscreened_plasma_energy_eV": 1.5}, "undoped_with_rigid_bands": {"fermi_level_above_the_conduction_edge_eV": 0.861, "absorption_edge's_rise_eV": 0.988, "optical_mass_in_electron_masses": 0.35, "optical_mass_by_axis": {"across c": 0.376, "along c": 0.308}, "unscreened_plasma_energy_eV": 1.5, "states_at_the_fermi_level_per_eV_cm3": 1.2e+21}}, "band_at_the_fermi_surface": {"slope_over_the_undoped_band's": 1.0, "with_only_the_seven_nearest_put_down_to_the_array": 1.0, "with_the_array's_own_slowing": 0.98, "weight_kept_percent": 98, "on_the_dopant_percent": 0.4, "on_the_replaced_atom_when_undoped_percent": 0.4}, "scattering_potential_for_electrons_eV_ang3": 79.0}, "no_result": {"HSE06": "It wasn't run in this cell."}, "agreement": "The methods agree on the number of free carriers. At the undoped lattice the gap narrows in r²SCAN, TASK and LAK. Against the rigid bands', the optical mass changes by no more than 8% in r²SCAN, TASK and LAK."}, "run_times": ["PBEsol relaxation of a doped cell in VASP, 6 runs (72 atoms): 407 to 893 s each on 8 vCPUs (AMD EPYC).", "r²SCAN relaxation of a doped cell in VASP, 5 runs (72 to 144 atoms): 1,451 to 4,215 s each on 32 vCPUs (AMD EPYC).", "r²SCAN bands of the doped cell in VASP (144 atoms): 1,925 s on 32 vCPUs (AMD EPYC).", "r²SCAN bands of the undoped cell in VASP (144 atoms): 1,412 s on 32 vCPUs (AMD EPYC).", "r²SCAN bands of the undoped cell with carriers in a uniform background in VASP (144 atoms): 1,826 s on 32 vCPUs (AMD EPYC).", "TASK bands of the doped cell in VASP (144 atoms): 3,272 s on 32 vCPUs (AMD EPYC).", "TASK bands of the undoped cell in VASP (144 atoms): 2,735 s on 32 vCPUs (Intel Xeon).", "TASK bands of the undoped cell with carriers in a uniform background in VASP (144 atoms): 1,745 s on 32 vCPUs (AMD EPYC).", "LAK bands of the doped cell in VASP (144 atoms): 2,819 s on 32 vCPUs (AMD EPYC).", "LAK bands of the undoped cell in VASP (144 atoms): 1,776 s on 32 vCPUs (Intel Xeon).", "LAK bands of the undoped cell with carriers in a uniform background in VASP (144 atoms): 1,556 s on 32 vCPUs (AMD EPYC).", "r²SCAN stress of the doped cell in VASP (144 atoms): 4,079 s on 32 vCPUs (AMD EPYC).", "r²SCAN stress of the undoped cell in VASP (144 atoms): 2,495 s on 32 vCPUs (Intel Xeon)."]}